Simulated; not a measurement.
{"formula": "C17H11IN6", "space_group": "Cc", "property": "orbital make-up of the electronic states", "method": {"name": "r²SCAN+rVV10, with Löwdin's projections of the states", "program": "our DFT code", "known_error": "In our tests on 61 crystals, our DFT code and VASP agreed within 0.05 eV on a centre and 1 point on a share nine times in ten, but another choice of orbitals often changes a share by 10 to 60% of itself, and typically moves a centre by 0.1 eV, or by 0.3 for an early metal's d and 0.7 for a metal's p."}, "notes": ["Our DFT code projects the states on free atoms' orbitals, made orthogonal by Löwdin's method, and our own script averages over energy, so counts and shares are approximate.", "A shell's centre is the mean energy of the middle 80% of its filled states, over all its element's atoms, and its marks are the means around their 10% and 90% points. Its count includes its share of the bonds, so a formally empty shell has one too.", "Energies are from the valence-band top, and states are counted down to −12 eV. A shell may have gaps between its marks, so its centre is a mean and needn't be a level. Weight in a distant band can pull a mark far out, and the centre too.", "The shares of the highest filled and the lowest empty state are means over any states that are degenerate with them. Those within 0.3 eV can differ, since a flatter band nearby can outweigh that state.", "The rest of the states lies in shells that aren't named, such as most elements' outer s, or in no orbital, as between the atoms.", "These states are calculated without spin–orbit coupling, which would split I 5p.", "The remaining notes are on the crystal's structure and ground state.", "With spin–orbit coupling a gap in r²SCAN+rVV10 is usually too narrow, so it needn't be nearer the real one than the gap without."], "caution": "Some of these results are doubtful; see the notes after them.", "values": {"filled_shells": {"C 2p": {"electrons_per_atom": 2.6, "centre_eV": -5.93, "lower_mark_eV": -10.3, "upper_mark_eV": -2.3}, "H 1s": {"electrons_per_atom": 0.7, "centre_eV": -6.4, "lower_mark_eV": -10.0, "upper_mark_eV": -4.1}, "N 2p": {"electrons_per_atom": 3.3, "centre_eV": -4.69, "lower_mark_eV": -8.7, "upper_mark_eV": -2.0}, "I 5p": {"electrons_per_atom": 5.8, "centre_eV": -0.2, "lower_mark_eV": -0.3, "upper_mark_eV": -0.1}}, "shares_within_0.3_eV_of_the_valence_band_top_percent": {"I 5p": 94, "C 2p": 3, "N 2p": 1, "the rest": 2}, "shares_within_0.3_eV_of_the_conduction_band_bottom_percent": {"C 2p": 56, "N 2p": 39, "I 5p": 2, "the rest": 3}, "shares_of_the_highest_filled_state_percent": {"I 5p": 95, "N 2p": 2, "C 2p": 2, "the rest": 1}, "shares_of_the_lowest_empty_state_percent": {"C 2p": 71, "N 2p": 25, "the rest": 3}}, "structure": {"cell": {"a": 13.326, "b": 12.874, "c": 10.821, "beta": 113.48}, "sites": [["C", "4a", 0, -0.0092, 0], ["C", "4a", 0.0058, 0.0963, 0.9742], ["C", "4a", 0.0253, 0.3964, 0.7212], ["C", "4a", 0.0572, 0.0784, 0.4541], ["C", "4a", 0.105, 0.3916, 0.9667], ["C", "4a", 0.1176, 0.0403, 0.3848], ["C", "4a", 0.1193, 0.0664, 0.8654], ["C", "4a", 0.3113, 0.3097, 0.7431], ["C", "4a", 0.3363, 0.0944, 0.6908], ["C", "4a", 0.3654, 0.1749, 0.6209], ["C", "4a", 0.3538, 0.2255, 0.2117], ["C", "4a", 0.362, 0.2801, 0.6546], ["C", "4a", 0.3599, 0.1935, 0.0925], ["C", "4a", 0.4259, 0.2243, 0.4618], ["C", "4a", 0.4346, 0.196, 0.3334], ["C", "4a", 0.446, 0.326, 0.517], ["C", "4a", 0.4471, 0.1321, 0.0974], ["H", "4a", 0.0548, 0.1614, 0.4701], ["H", "4a", 0.071, 0.4368, 0.0258], ["H", "4a", 0.0948, 0.445, 0.734], ["H", "4a", 0.1675, 0.4357, 0.9495], ["H", "4a", 0.1623, 0.0923, 0.3463], ["H", "4a", 0.1664, 0.0985, 0.8126], ["H", "4a", 0.1373, 0.3187, 1.0188], ["H", "4a", 0.2868, 0.2723, 0.214], ["H", "4a", 0.2973, 0.2167, -0.0032], ["H", "4a", 0.4503, 0.4652, 0.0527], ["H", "4a", 0.4554, 0.1061, 0.0068], ["N", "4a", 0.0178, 0.3653, 0.8361], ["N", "4a", 0.0651, 0.1338, 0.909], ["N", "4a", 0.2693, 0.3295, 0.8152], ["N", "4a", 0.3112, 0.0315, 0.7492], ["N", "4a", 0.3915, 0.1491, 0.5184], ["N", "4a", 0.4073, 0.3533, 0.608], ["I", "4a", 0.1343, 0.3398, 0.3439]], "relaxed_in": "r²SCAN+rVV10", "starting_structure": "a measured one from the Crystallography Open Database"}, "ground_state": {"method": "r²SCAN+rVV10", "program": "our DFT code", "energy_above_hull_meV_per_atom": 308, "magnetic_order": "none"}, "notes_on_the_results": {"notes": ["What a shell has below the lowest energy that is counted, as in the 2s bands of N, O and F, is left out, so its count can be short. That limit may run through a band here, so the marks and centres of C 2p and H 1s may depend on it.", "The remaining notes are on the crystal's structure and ground state.", "Its volume ends 6% smaller than in the measured structure from which it began. The calculation leaves out thermal and zero-point expansion.", "In our tests on crystals of molecules, so narrow a gap in r²SCAN+rVV10 was typically 25 to 40% narrower than HSE06's, which may itself be too narrow."]}, "run_times": {"this_property": ["Our DFT code, r²SCAN+rVV10 single point with density of states (70 atoms, 3×3×3 k-mesh, 294-point k-mesh for the density of states): 6.2 min on 16 vCPUs (Intel Xeon)."]}}